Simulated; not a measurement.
{"formula": "Cs2PbCd2S4", "space_group": "C2/m", "property": "relaxed structure and formation energy", "method": {"name": "r²SCAN+rVV10", "program": "dft"}, "notes": ["A learned potential took the relaxation's first steps, and DFT finished it. No distortion of lower symmetry was looked for, except any that an order of spins or orbitals brings, so the crystal may be unstable against one.", "The values with spin–orbit coupling rest on a further run, with no atom moved. All the others leave it out. In our tests on four compounds of Pb, formation energies lay 0.12 eV per atom below measured enthalpies on average without the coupling, and 0.03 below with it.", "The hull is built from a list of measured and predicted phases of these elements, in the same method. Most of those were relaxed by a learned potential and then loosely by DFT, which in a few left the potential's cell as it was.", "Without spin–orbit coupling, which lowers free atoms of Tl, Pb, Bi and Po, the cohesive energy is too high.", "A label such as S1 counts that element's sites, in the structure's order.", "The formation energy is relative to bcc Cs, fcc Pb, hcp Cd and orthorhombic S₈.", "Our list of phases has no other structure of this formula, so none was compared.", "The gap in r²SCAN+rVV10 is typically 20 to 30% too narrow, by our tests.", "With spin–orbit coupling a gap in r²SCAN+rVV10 is usually too narrow, so it needn't be nearer the real one than the gap without."], "values": {"formation_energy_eV_per_atom": -1.016, "energy_above_hull_meV_per_atom": 8, "cohesive_energy_eV_per_atom": 3.2, "band_gap_eV": 2.1, "gap_is_direct": false, "least_direct_gap_eV": 2.46, "density_g_per_cm3": 5.16, "volume_Å3_per_atom": 29.54, "magnetic_order": "none", "formation_energy_with_spin_orbit_eV_per_atom": -0.988, "band_gap_with_spin_orbit_eV": 1.93, "least_direct_gap_with_spin_orbit_eV": 2.19, "dimensions_of_bonding": 3, "is_polar": false, "nearest_neighbours_Å": {"Cd–S": 2.47, "Pb–S": 2.98, "Cs–S": 3.54}, "neighbours": {"Cs": "7 S at 3.54 to 3.66 Å", "Pb": "6 S (4 at 2.98 and 2 at 3.16 Å) and 4 Cd at 3.52 Å [PbS₆ octahedron]", "Cd": "4 S (1 at 2.47, 2 at 2.59 and 1 at 2.67 Å), 2 Cd at 3.33 Å and 2 Pb at 3.52 Å [CdS₄ tetrahedron, angles 102 to 114°]", "S1": "3 Cd (2 at 2.59 and 1 at 2.67 Å), 1 Pb at 3.16 Å and 3 Cs (1 at 3.61 and 2 at 3.66 Å)", "S2": "1 Cd at 2.47 Å, 2 Pb at 2.98 Å and 4 Cs (2 at 3.54 and 2 at 3.58 Å)"}, "shortest_distances_of_other_pairs_Å": {"Cs–Cs": 3.98}, "lowest_mixture_of_other_formulas": [{"formula": "Cs2Cd3S4", "space_group": "Ibam", "share_of_atoms": 0.5, "formation_energy_eV_per_atom": -1.071, "structure_is_by_analogy": true}, {"formula": "Cs2CdS2", "space_group": "Ibam", "share_of_atoms": 0.278, "formation_energy_eV_per_atom": -1.222, "structure_is_from": "OQMD"}, {"formula": "PbS", "space_group": "Fm-3m", "share_of_atoms": 0.222, "formation_energy_eV_per_atom": -0.671, "structure_is_from": "the Materials Project"}], "energy_above_that_mixture_meV_per_atom": 8}, "structure": {"cell": {"a": 16.189, "b": 4.277, "c": 8.107, "beta": 108.68}, "sites": [["Cs", "4i", 0.1276, 0, 0.5387], ["Pb", "2a", 0, 0, 0], ["Cd", "4i", 0.3315, 0, 0.0221], ["S", "4i", 0.2053, 0, 0.1678], ["S", "4i", 0.479, 0, 0.2389]], "relaxed_in": "r²SCAN+rVV10", "before_relaxation": {"source": "a calculated one from the Alexandria database", "space_group": "C2/m", "cell": {"a": 16.51, "b": 4.337, "c": 8.236, "beta": 108.78}, "sites": [["Cs", "4i", 0.1264, 0, 0.5378], ["Pb", "2a", 0, 0, 0], ["Cd", "4i", 0.331, 0, 0.0218], ["S", "4i", 0.2054, 0, 0.1668], ["S", "4i", 0.4778, 0, 0.2359]]}}, "notes_on_the_results": {"notes": ["Through its 6 S, Pb shares edges with 2 Pb and 4 Cd, and corners with 2 Cd. Through its 4 S, Cd shares edges with 2 Pb and 2 Cd, and corners with 1 Pb and 2 Cd (Cd–S–Cd 111°). That count leaves out Cs.", "No moments survive from a start with parallel spins.", "The band gap is indirect, from a point near k = (0.98, 0.22, −0.5) to a point near k = (0.18, 0, 0.11). The least direct gap lies at a point near k = (0.01, 0.13, −0.47). Here k is in the reciprocal axes of the conventional cell."], "on_the_method": {"known_error": "On compounds with a large volume per atom in our tests, it missed measured formation enthalpies by 0.06 eV per atom and volumes by 1.7% on average. Its competing phases and elements may have used any of our builds. Put on one zero, their energies agreed within 0.13 meV per atom in nine of ten, but about one magnetic run in fifty ended in another state."}}, "run_times": {"relaxation_and_ground_state": ["The learned potential PET-MAD, first guess at the structure, which DFT may not use (9 atoms): 16 s on 4 vCPUs (AMD EPYC).", "r²SCAN+rVV10 single point, 3 runs (9 atoms): from 10 s (24 k-points) to 32 s (160 k-points) on 4 vCPUs (Intel Xeon), summing to 60 s.", "r²SCAN+rVV10 relaxation (9 atoms, 36 k-points, 5 steps): 9 s on 16 vCPUs (Intel Xeon).", "r²SCAN+rVV10 single point with band energies, 2 runs (9 atoms, 36 k-points): 6 s (bands at 54 k-points) and 9 s (bands at 86 k-points) on 16 vCPUs (Intel Xeon).", "r²SCAN+rVV10 single point with band energies (9 atoms, 36 k-points, bands at 41 k-points): 19 s on 4 vCPUs (Intel Xeon).", "r²SCAN+rVV10+SOC single point with band energies, 2 runs (9 atoms, 24 k-points): 12 s (bands at 15 k-points) and 16 s (with a search for the band edges over many further k-points) on 16 vCPUs (Intel Xeon).", "Together these used 20 vCPU-minutes."]}}